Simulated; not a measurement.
{"formula": "Cs3As2Cl9", "space_group": "P-3m1", "property": "Pockels effect", "method": {"name": "the symmetry of the structure as r²SCAN+rVV10 relaxed it, within 0.03 Å", "program": "dft", "known_error": "It is exact for that structure, but the relaxation can lose a weak distortion, and can't find one that the starting structure's symmetry forbids."}, "notes": ["The remaining notes are on the crystal's structure and ground state.", "The gap of a halide in r²SCAN+rVV10 is typically 25 to 35% too narrow, by our tests."], "values": {"largest_r_pm_per_V": 0.0, "largest_n3r_pm_per_V": 0.0, "largest_n3r_over_the_permittivity_along_the_field_pm_per_V": 0.0}, "structure": {"cell": {"a": 7.311, "c": 8.918}, "sites": [["Cs", "1a", 0, 0, 0], ["Cs", "2d", "1/3", "2/3", 0.3239], ["As", "2d", "1/3", "2/3", 0.8124], ["Cl", "3e", 0.5, 0, 0], ["Cl", "6i", 0.1782, 0.8218, 0.6697]], "relaxed_in": "r²SCAN+rVV10", "starting_structure": "a calculated one from the Materials Project"}, "ground_state": {"method": "r²SCAN+rVV10", "program": "dft", "energy_above_hull_meV_per_atom": 0, "magnetic_order": "none"}, "notes_on_the_results": {"notes": ["It is zero, since the crystal has an inversion centre.", "The remaining notes are on the crystal's structure and ground state.", "The crystal's relaxation began in space group P321 with 14 atoms in the primitive cell, and ended within 0.03 Å of the higher symmetry of space group P-3m1."]}}